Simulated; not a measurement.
{"series": "XPS lines: F at the O vacancy of amorphous InGaZnO₄ in a stack of amorphous SiO₂ on amorphous InGaZnO₄, by its depth at interface 1, amorphous InGaZnO₄ under amorphous SiO₂", "what_changes": "its depth, and with it the local bonds and strain, which differ from site to site. The atom with the hole differs too, as each member says", "about": "These values are gathered from the members' own records, and the series may have further members that aren't given here. A pair of members is compared in the methods that have both. The methods disagree on it if two put it in opposite orders, each by more than any stated margin, and it's otherwise too close to tell if one is within that margin. Signs are counted likewise. A percentage is null where the mean size is within the margin. Agreement between methods doesn't show that they're right.", "quantities": [{"quantity": "the added atom's F 1s binding energy from the valence edge of amorphous InGaZnO₄, in eV, with the defect in charge +1", "methods_and_checks": ["XPS binding energies by ΔSCF in VASP 6.6.1, with plane waves to 420 eV and PAW potentials, in the screened hybrid HSE06, the meta-GGA r²SCAN and the GGA PBEsol, each self-consistent. A binding energy is the total energy with one core electron taken from one atom, less the ground state's, with the atoms held. The valence electrons relax about the hole. The hole is spherical and has no spin, and the other core electrons are frozen, so there are no multiplets, spin–orbit splittings, satellites or widths. The structures were relaxed beforehand in our DFT code's HSE06. The runs have the one k-point (¼, ¼, ¼). The electron leaves the cell, and the hole's periodic images are removed by this study's own solution of Komsa and Pasquarello's model, with the layers' calculated optical permittivities. That leaves a lone hole at its nearest interface, with the thick layer on each side going on for ever, and with any layer of under 8.5 Å between them as it is. No layer has free carriers. The defect has the lowest form that a search found near its site, from starts that were built by rule or proposed by learned potentials. It's named as it was built, and its bonds show what it became. Only a few of the added and near atoms have a hole. Most near ones were picked for a bond to an added atom or for the largest change of their potential in our DFT code, so they aren't typical. Each charge has the spin that a search for lower electronic states found in our DFT code, and keeps it with the hole. Of the charges that stayed at the defect, those given are up to three that HSE06 has lowest as the Fermi level crosses the upper half of the gap of amorphous InGaZnO₄, with the one at its top, and the neutral one of a bare O vacancy. None under −4 was tried, and those over +4 only for some impurities and added protons. The defect's own images are removed by that model too, with static permittivities, and its cell is lined up with the clean stack at the far atoms. Each binding energy is calculated as a difference from the same line in a gas, and put on an absolute scale by the measured F 1s at 694.23 eV in HF (as given in Huang, J. Chem. Theory Comput., 20, 7990, 2024). A shift uses no measured value. The valence edge of amorphous InGaZnO₄ is its bulk's, at the layer's middle in the clean stack, in each functional's own bands, and a crystal's includes spin–orbit coupling. Its distance from this cell's last filled level is our DFT code's, with r²SCAN's for PBEsol. A measurement from the Fermi level is higher by that level's height over the edge. Against measurements, this study's HSE06 values (r²SCAN's at metals) were off on average by 0.32 eV (28.4%) in 55 shifts of atoms at interfaces or defects (with the right sign in 50 of the 51 of 0.3 eV or more), 0.33 eV (12.1%) in 16 shifts between layers (with the right sign in 16 of the 16 of 0.3 eV or more) and 0.42 eV (42% of a typical shift of 1 eV) in 38 lines counted from another element's or from a metal's Fermi level. Our marks are 25% with nine right signs in ten for each of the first two groups, and 0.5 eV for the third. By those, the first misses. Without GeO₂'s values, whose miss led us to change Ge's PAW file, the first group was 0.29 eV (26.6%) off, and the first misses. 49 more measured values have no calculated one. A measured peak's assignment to a bonding is itself often inferred, and some were measured on another shell, as Ga's and Ge's 3d. As a test of the frozen core, HSE06's shifts between gas molecules were set against all-electron ΔSCF in PySCF: F 1s was, on average over 9 shifts, 0.05 eV (3%) off, mostly too large. Each value is one atom's, in one small model, and atoms of one bonding differ by a few tenths of an eV in a glass. The core is frozen but for the hole."], "members": [{"member": "a vacancy of O, with F (built at O123), 1.3 Å into the amorphous InGaZnO₄ from interface 1: F246, added, with bonds to one Ga and one In", "note": "With the defect in charge +1, 4 bonds beyond the defect's own atoms have formed or broken, so the changes include a rearrangement of the stack.", "HSE06": 682.85, "r²SCAN": 683.74, "PBEsol": 683.81}, {"member": "a vacancy of O, with F (built at O231), 6.4 Å into the amorphous InGaZnO₄ from interface 1: F246, added, with bonds to one Ga and one In", "HSE06": 683.07, "r²SCAN": 683.94, "PBEsol": 684.0}], "agreement": {"margin": 0.1, "all methods": {"on_each_member's_sign": {"agree": 2, "disagree": 0}, "on_each_pair's_order": {"agree": 1, "disagree": 0}}, "r²SCAN against HSE06": {"on_each_member's_sign": {"agree": 2, "disagree": 0}, "on_each_pair's_order": {"agree": 1, "disagree": 0}, "mean_difference": 0.88, "mean_absolute_difference_as_percent_of_the_mean_size": 0.1, "mean_absolute_difference_in_changes_between_members_as_percent_of_their_mean_size": 9.1}, "PBEsol against HSE06": {"on_each_member's_sign": {"agree": 2, "disagree": 0}, "on_each_pair's_order": {"agree": 1, "disagree": 0}, "mean_difference": 0.945, "mean_absolute_difference_as_percent_of_the_mean_size": 0.1, "mean_absolute_difference_in_changes_between_members_as_percent_of_their_mean_size": 13.6}}}, {"quantity": "the change that the defect makes in an atom's Ga 2p binding energy, in eV, with the defect in charge +1", "methods_and_checks": ["XPS binding energies by ΔSCF in VASP 6.6.1, with plane waves to 420 eV and PAW potentials, in the screened hybrid HSE06, the meta-GGA r²SCAN and the GGA PBEsol, each self-consistent. A binding energy is the total energy with one core electron taken from one atom, less the ground state's, with the atoms held. The valence electrons relax about the hole. The hole is spherical and has no spin, and the other core electrons are frozen, so there are no multiplets, spin–orbit splittings, satellites or widths. The structures were relaxed beforehand in our DFT code's HSE06. The runs have the one k-point (¼, ¼, ¼). The electron leaves the cell, and the hole's periodic images are removed by this study's own solution of Komsa and Pasquarello's model, with the layers' calculated optical permittivities. That leaves a lone hole at its nearest interface, with the thick layer on each side going on for ever, and with any layer of under 8.5 Å between them as it is. No layer has free carriers. The defect has the lowest form that a search found near its site, from starts that were built by rule or proposed by learned potentials. It's named as it was built, and its bonds show what it became. Only a few of the added and near atoms have a hole. Most near ones were picked for a bond to an added atom or for the largest change of their potential in our DFT code, so they aren't typical. Each charge has the spin that a search for lower electronic states found in our DFT code, and keeps it with the hole. Of the charges that stayed at the defect, those given are up to three that HSE06 has lowest as the Fermi level crosses the upper half of the gap of amorphous InGaZnO₄, with the one at its top, and the neutral one of a bare O vacancy. None under −4 was tried, and those over +4 only for some impurities and added protons. The defect's own images are removed by that model too, with static permittivities, and its cell is lined up with the clean stack at the far atoms. Each binding energy is calculated as a difference from the same line in a gas. A shift uses no measured value. The valence edge of amorphous InGaZnO₄ is its bulk's, at the layer's middle in the clean stack, in each functional's own bands, and a crystal's includes spin–orbit coupling. Its distance from this cell's last filled level is our DFT code's, with r²SCAN's for PBEsol. A measurement from the Fermi level is higher by that level's height over the edge. Against measurements, this study's HSE06 values (r²SCAN's at metals) were off on average by 0.32 eV (28.4%) in 55 shifts of atoms at interfaces or defects (with the right sign in 50 of the 51 of 0.3 eV or more), 0.33 eV (12.1%) in 16 shifts between layers (with the right sign in 16 of the 16 of 0.3 eV or more) and 0.42 eV (42% of a typical shift of 1 eV) in 38 lines counted from another element's or from a metal's Fermi level. Our marks are 25% with nine right signs in ten for each of the first two groups, and 0.5 eV for the third. By those, the first misses. Without GeO₂'s values, whose miss led us to change Ge's PAW file, the first group was 0.29 eV (26.6%) off, and the first misses. 49 more measured values have no calculated one. A measured peak's assignment to a bonding is itself often inferred, and some were measured on another shell, as Ga's and Ge's 3d. Of the shifts in the first two groups, Ga's 6 were 0.39 eV (55%) off, too small. As a test of the frozen core, HSE06's shifts between gas molecules were set against all-electron ΔSCF in PySCF: Ga 2p was, on average over 2 shifts, 0.08 eV (5%) too large. Each value is one atom's, in one small model, and atoms of one bonding differ by a few tenths of an eV in a glass. The core is frozen but for the hole."], "members": [{"member": "a vacancy of O, with F (built at O123), 1.3 Å into the amorphous InGaZnO₄ from interface 1: Ga14, bonded to the added F, with bonds to three O and one F", "note": "With the defect in charge +1, 4 bonds beyond the defect's own atoms have formed or broken, so the changes include a rearrangement of the stack.", "HSE06": 0.77, "r²SCAN": 0.73, "PBEsol": 0.66}, {"member": "a vacancy of O, with F (built at O231), 6.4 Å into the amorphous InGaZnO₄ from interface 1: Ga16, bonded to the added F, with bonds to three O and one F", "HSE06": 0.94, "r²SCAN": 0.88, "PBEsol": 0.81}], "agreement": {"margin": 0.1, "all methods": {"on_each_member's_sign": {"agree": 2, "disagree": 0}, "on_each_pair's_order": {"agree": 1, "disagree": 0}}, "r²SCAN against HSE06": {"on_each_member's_sign": {"agree": 2, "disagree": 0}, "on_each_pair's_order": {"agree": 1, "disagree": 0}, "mean_difference": -0.05, "mean_absolute_difference_as_percent_of_the_mean_size": 5.8, "mean_absolute_difference_in_changes_between_members_as_percent_of_their_mean_size": 11.8}, "PBEsol against HSE06": {"on_each_member's_sign": {"agree": 2, "disagree": 0}, "on_each_pair's_order": {"agree": 1, "disagree": 0}, "mean_difference": -0.12, "mean_absolute_difference_as_percent_of_the_mean_size": 14.0, "mean_absolute_difference_in_changes_between_members_as_percent_of_their_mean_size": 11.8}}}, {"quantity": "the change that the defect makes in an atom's O 1s binding energy, in eV, with the defect in charge +1", "methods_and_checks": ["XPS binding energies by ΔSCF in VASP 6.6.1, with plane waves to 420 eV and PAW potentials, in the screened hybrid HSE06, the meta-GGA r²SCAN and the GGA PBEsol, each self-consistent. A binding energy is the total energy with one core electron taken from one atom, less the ground state's, with the atoms held. The valence electrons relax about the hole. The hole is spherical and has no spin, and the other core electrons are frozen, so there are no multiplets, spin–orbit splittings, satellites or widths. The structures were relaxed beforehand in our DFT code's HSE06. The runs have the one k-point (¼, ¼, ¼). The electron leaves the cell, and the hole's periodic images are removed by this study's own solution of Komsa and Pasquarello's model, with the layers' calculated optical permittivities. That leaves a lone hole at its nearest interface, with the thick layer on each side going on for ever, and with any layer of under 8.5 Å between them as it is. No layer has free carriers. The defect has the lowest form that a search found near its site, from starts that were built by rule or proposed by learned potentials. It's named as it was built, and its bonds show what it became. Only a few of the added and near atoms have a hole. Most near ones were picked for a bond to an added atom or for the largest change of their potential in our DFT code, so they aren't typical. Each charge has the spin that a search for lower electronic states found in our DFT code, and keeps it with the hole. Of the charges that stayed at the defect, those given are up to three that HSE06 has lowest as the Fermi level crosses the upper half of the gap of amorphous InGaZnO₄, with the one at its top, and the neutral one of a bare O vacancy. None under −4 was tried, and those over +4 only for some impurities and added protons. The defect's own images are removed by that model too, with static permittivities, and its cell is lined up with the clean stack at the far atoms. Each binding energy is calculated as a difference from the same line in a gas, and put on an absolute scale by the measured O 1s at 539.9 eV in H₂O (as given in Huang, J. Chem. Theory Comput., 20, 7990, 2024). A shift uses no measured value. The valence edge of amorphous InGaZnO₄ is its bulk's, at the layer's middle in the clean stack, in each functional's own bands, and a crystal's includes spin–orbit coupling. Its distance from this cell's last filled level is our DFT code's, with r²SCAN's for PBEsol. A measurement from the Fermi level is higher by that level's height over the edge. Against measurements, this study's HSE06 values (r²SCAN's at metals) were off on average by 0.32 eV (28.4%) in 55 shifts of atoms at interfaces or defects (with the right sign in 50 of the 51 of 0.3 eV or more), 0.33 eV (12.1%) in 16 shifts between layers (with the right sign in 16 of the 16 of 0.3 eV or more) and 0.42 eV (42% of a typical shift of 1 eV) in 38 lines counted from another element's or from a metal's Fermi level. Our marks are 25% with nine right signs in ten for each of the first two groups, and 0.5 eV for the third. By those, the first misses. Without GeO₂'s values, whose miss led us to change Ge's PAW file, the first group was 0.29 eV (26.6%) off, and the first misses. 49 more measured values have no calculated one. A measured peak's assignment to a bonding is itself often inferred, and some were measured on another shell, as Ga's and Ge's 3d. Of the shifts in the first two groups, O's 12 were 0.50 eV (32.1%) off. As a test of the frozen core, HSE06's shifts between gas molecules were set against all-electron ΔSCF in PySCF: O 1s was, on average over 15 shifts, 0.02 eV (1%) off. Each value is one atom's, in one small model, and atoms of one bonding differ by a few tenths of an eV in a glass. The core is frozen but for the hole."], "members": [{"member": "a vacancy of O, with F (built at O123), 1.3 Å into the amorphous InGaZnO₄ from interface 1: O202, 2.9 Å from the defect's centre, with bonds to two In and one Si", "note": "With the defect in charge +1, 4 bonds beyond the defect's own atoms have formed or broken, so the changes include a rearrangement of the stack.", "HSE06": 0.92, "r²SCAN": 0.88, "PBEsol": 0.84}, {"member": "a vacancy of O, with F (built at O231), 6.4 Å into the amorphous InGaZnO₄ from interface 1: O214, 2.8 Å from the defect's centre, with bonds to two Ga and one Zn", "HSE06": 0.84, "r²SCAN": 0.8, "PBEsol": 0.74}], "agreement": {"margin": 0.1, "all methods": {"on_each_member's_sign": {"agree": 2, "disagree": 0}, "on_each_pair's_order": {"agree": 0, "disagree": 0, "too_close_to_tell": 1}}, "r²SCAN against HSE06": {"on_each_member's_sign": {"agree": 2, "disagree": 0}, "on_each_pair's_order": {"agree": 0, "disagree": 0, "too_close_to_tell": 1}, "mean_difference": -0.04, "mean_absolute_difference_as_percent_of_the_mean_size": 4.5, "mean_absolute_difference_in_changes_between_members_as_percent_of_their_mean_size": null}, "PBEsol against HSE06": {"on_each_member's_sign": {"agree": 2, "disagree": 0}, "on_each_pair's_order": {"agree": 0, "disagree": 0, "too_close_to_tell": 1}, "mean_difference": -0.09, "mean_absolute_difference_as_percent_of_the_mean_size": 10.2, "mean_absolute_difference_in_changes_between_members_as_percent_of_their_mean_size": null}}}]}